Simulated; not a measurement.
{"material": "amorphous Ta₅₄Ti₂₈Si₁₈ oxide", "family": "optical oxide films and glasses", "design": {"base": "Ta", "second": "Ti", "second_percent": 28, "third": "Si", "third_percent": 18, "fourth": null, "fourth_percent": 0}, "nominal_atomic_percent": {"O": 69.42, "Si": 5.5, "Ta": 16.51, "Ti": 8.56}, "method": "The learned potential PET-MAD-S 1.6 cooled 6 melts of about 99 atoms (starting temperature 4200 to 4500 K) at 93 to 99 K/ps, with its pressure corrected to DFT's, to 45% of their starting temperature, and then to 300 K in a few ps. r²SCAN+rVV10 then relaxed each glass's atoms and volume at 0 K. Springs kept the hot anions from pairing. So fast a quench leaves more disorder than a real glass has, and the composition may really crystallise or unmix. VASP then calculated the cells in r²SCAN+rVV10 at one k-point, without spin. A cell counts as relaxed if no force is over 0.15 eV/Å. A learned potential proposes how the ions follow a strain or a field, and directions in which it slides are pinned. That can leave one cell's modulus a fifth too high. The moduli are Voigt's averages, an upper bound. Neighbours are counted within 1.32 times the cation's usual distance to its three nearest anions, and their means are over the cations. The mean bond length averages each kind of bond's median. The formation energy is from the elements' crystals and molecules, whose runs had their own cutoff and k-meshes, with no correction. The electrons' responses are plain r²SCAN's. The spectrum is of independent electrons on a finer mesh, with the empty bands raised by HSE06's shift. Tauc's line is fitted where α is 30,000 to 200,000 per cm, and no gap is given where it ends well below the cells' lowest transitions. The index is at 633 nm, from ε∞ in a finite field, with that spectrum's dispersion.", "check_against_measurements": {"summary": "Against measurements on dense films and bulk glasses of oxides and oxynitrides, this method's mean error, and its root-mean-square error in a change, were: density 1% low and 5% (45 cases); Young's modulus 18% low and 21% (29 cases); index 1% high and 3% (34 cases); dielectric constant κ 3% low and 37% (76 cases); Tauc gap 13% low and 23% (31 cases, and 1 with no value). Over amorphous materials of all sorts, they were 1% high and 2% for 50 bond lengths, and 1% high and 13% for 53 coordination numbers. No formation energy or thermal conductivity was compared.", "properties": {"density": {"bar": "met", "least_change_taken_as_resolved": "12%"}, "Young's modulus": {"bar": "missed, with an error in a change of 21% (23% among films), against a bar of 11% and 64% for predicting no change", "least_change_taken_as_resolved": "26%"}, "refractive index": {"bar": "missed, with an error in a change of 4.1% among films, against a bar of 3.5% and 19% for predicting no change", "least_change_taken_as_resolved": "7%"}, "dielectric constant κ": {"bar": "missed, with an error in a change of 37% (45% among films), against a bar of 15% and 90% for predicting no change", "least_change_taken_as_resolved": "57%"}, "Tauc gap": {"bar": "missed, with an error in a change of 23%, against a bar of 9% and 39% for predicting no change", "least_change_taken_as_resolved": "26%"}, "mean bond length": {"bar": "missed, with an error in a change of 2.7% among films, against a bar of 2% and 22% for predicting no change", "least_change_taken_as_resolved": "4%"}, "mean coordination number": {"bar": "missed, with an error in a change of 13% (15% among films), against a bar of 10% and 69% for predicting no change", "least_change_taken_as_resolved": "17%"}}}, "density_g_per_cm3": {"mean": 5.62, "standard_error": 0.057, "cells": 6}, "youngs_modulus_gpa": {"mean": 81.6, "standard_error": 4.977, "cells": 6}, "refractive_index": {"mean": 2.037, "standard_error": 0.014, "cells": 4}, "static_dielectric_constant": {"mean": 15.661, "standard_error": 0.715, "cells": 4}, "tauc_gap_ev": {"mean": 4.539, "standard_error": 0.036, "cells": 4}, "mean_coordination": {"mean": 5.121, "standard_error": 0.019, "cells": 6}, "mean_bond_length_angstrom": {"mean": 1.882, "standard_error": 0.004, "cells": 6}, "formation_energy_ev_per_atom": {"mean": -3.061, "standard_error": 0.006, "cells": 6}, "reuss_lower_bound_on_youngs_modulus_gpa": 67.772, "neighbours": {"O": {"Si": {"number": 0.322, "median_distance_angstrom": 1.623}, "Ta": {"number": 1.324, "median_distance_angstrom": 1.95}, "Ti": {"number": 0.61, "median_distance_angstrom": 1.871}}, "Si": {"O": {"number": 4.03, "median_distance_angstrom": 1.623}}, "Ta": {"O": {"number": 5.582, "median_distance_angstrom": 1.95}}, "Ti": {"O": {"number": 4.941, "median_distance_angstrom": 1.871}}}, "spectrum": {"note": "Near and below the gap it includes the defect states that so fast a quench leaves.", "photon_energy_ev": [3.5, 4.0, 4.5, 5.0, 5.5, 6.0, 6.5, 7.0, 7.5], "epsilon_2": [0.0, 0.0, 0.051, 0.649, 2.345, 3.921, 4.699, 4.862, 4.584]}, "notes_on_the_results": {"remarks": ["HSE06's highest filled and lowest empty levels at Γ, which may be a defect's, lie 4.54, 4.65, 4.27, 4.14 eV apart in the cells. It puts the six levels on each side of the gap 1.20 eV further apart, on average, than r²SCAN does.", "Tauc's line is fitted to the cells' mean r²SCAN spectrum of independent electrons, raised by that much, where α is 30,000 to 200,000 cm⁻¹. α first reaches 10,000 cm⁻¹ at 4.65 eV and 100,000 cm⁻¹ at 5.15 eV.", "The cells' own indices are 2.034, 2.063, 1.999, 2.049, and those cells' mean density is 5.631 g/cm³."]}, "run_times": ["melt and quench on the learned potential PET-MAD-S 1.6 (with VASP's single points, to correct its pressure), 6 runs (98 to 102 atoms): 3,750 to 6,588 s each on 4 vCPUs (AMD EPYC, Intel Xeon).", "r²SCAN+rVV10 relaxation in VASP, 6 runs (98 to 102 atoms): 1,284 to 3,074 s each on 16 vCPUs (AMD EPYC, Intel Xeon).", "r²SCAN response to a field in VASP, 4 runs (98 atoms): 1,445 to 2,441 s each on 16 vCPUs (AMD EPYC, Intel Xeon).", "r²SCAN response to a field in VASP (again, by damped steps, as the Born charges had missed their sum rule), 2 runs (98 atoms): 3,742 to 5,773 s each on 16 vCPUs (AMD EPYC).", "r²SCAN+rVV10 force constants in VASP, 4 runs (98 atoms): 704 to 1,171 s each on 16 vCPUs (AMD EPYC, Intel Xeon).", "r²SCAN+rVV10 elastic constants in VASP, 6 runs (98 to 102 atoms): 1,090 to 1,969 s each on 16 vCPUs (AMD EPYC, Intel Xeon).", "HSE06 levels in VASP, 4 runs (98 atoms): 207 to 332 s each on 16 vCPUs (AMD EPYC, Intel Xeon).", "r²SCAN optical spectrum in VASP, 4 runs (98 atoms): 538 to 863 s each on 16 vCPUs (AMD EPYC)."]}